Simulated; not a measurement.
{"formula": "Cd2ZnSe3", "space_group": "Imm2", "property": "self-trapping of a carrier as a small polaron", "of": {"carrier": "electron"}, "method": {"name": "r²SCAN+rVV10 supercell at one k-point, searched from several distortions in PBEsol, with the carrier's self-interaction avoided by taking its energy from an orbital of the distorted, neutral cell and its forces from a run with a twentieth of it", "program": "VASP 6.6.1, with our DFT code for the permittivities", "known_error": "In 34 cases in oxides and halides, of which only three were free holes, it agreed with measurement on whether a carrier traps itself."}, "notes": ["A starting distortion around a single atom was calculated for Cd and Zn, and for no other element.", "The remaining notes are on the crystal's structure and ground state.", "The gap in r²SCAN+rVV10 is typically 20 to 30% too narrow, by our tests."], "structure": {"cell": {"a": 4.179, "b": 12.61, "c": 5.976}, "sites": [["Cd", "4d", 0, 0.3367, 0], ["Zn", "2a", 0, 0, 0.0014], ["Se", "2b", 0, 0.5, 0.7237], ["Se", "4d", 0, 0.1586, 0.7676]], "relaxed_in": "r²SCAN+rVV10", "starting_structure": "a calculated one from the Alexandria database"}, "values": {"trapping_energy_eV": 0.0}, "ground_state": {"method": "r²SCAN+rVV10", "program": "our DFT code", "energy_above_hull_meV_per_atom": 8, "magnetic_order": "none"}, "notes_on_the_results": {"notes": ["The supercell has 48 atoms, and its images lie 10.3 Å apart. In that cell, at one mean-value k-point, away from Γ, VASP relaxed three starting distortions with PBEsol, in which none bound the electron, and then the likeliest of them with r²SCAN+rVV10. In r²SCAN+rVV10, at that k-point, the undistorted cell's lowest empty orbital is 62% on Se, 26% on Cd and 13% on Zn, counting only what lies within spheres about the atoms, which would miss much of it if it is s-like.", "No self-trapped electron was found. From the likeliest starting structure it spread too far to count as localised in both functionals, even when the forces that it exerts on the atoms were artificially increased. So the trapping energy is given as 0. A large polaron, wider than the cell, isn't ruled out."]}, "run_times": {"this_property": ["Our DFT code, r²SCAN single point, 2 runs (6 atoms): 7 s (64 k-points) and 7 s (243 k-points) on 4 vCPUs.", "Our DFT code, r²SCAN single point with band energies (6 atoms, 64 k-points, bands at 78 k-points): 6 s on 16 vCPUs (AMD EPYC).", "Our DFT code, r²SCAN single point with band energies (6 atoms, 64 k-points, bands at 4 k-points): 8 s on 4 vCPUs (Intel Xeon 6975P-C).", "Our DFT code, r²SCAN DFPT Γ-point phonons, permittivity and Born charges with their ground state (6 atoms, 144 k-points, 576-point k-mesh for the density and further k-points of its own for the field's response): 87 s on 16 vCPUs (AMD EPYC).", "pydefect, finite-size charge corrections: 3 s on 4 vCPUs (AMD EPYC)."]}}